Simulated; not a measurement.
{"formula": "PbZrBr6", "space_group": "C2/m", "property": "band gap", "method": {"name": "HSE06, without phonons or spin–orbit coupling, but for the values that name the coupling", "program": "dft", "known_error": "In our tests on ten halides of Tl or Pb, HSE06 without spin–orbit coupling missed the measured gap by 0.3 eV on average, either way."}, "notes": ["The change that spin–orbit coupling makes to the gap is from HSE06 made self-consistent with it.", "In our tests on five halides of Tl or Pb, HSE06's gap with the coupling was 0.4 to 1.0 eV narrower than the measured one.", "Coordinates of k are in the reciprocal axes of the conventional cell."], "structure": {"cell": {"a": 7.067, "b": 11.416, "c": 6.908, "beta": 106.78}, "sites": [["Pb", "2a", 0, 0, 0], ["Zr", "2d", 0, 0.5, 0.5], ["Br", "4i", 0.2485, 0, 0.7128], ["Br", "8j", 0.2079, 0.3346, 0.735]], "relaxed_in": "r²SCAN+rVV10", "starting_structure": "a calculated one from the Alexandria database"}, "values": {"band_gap_eV": 3.27, "gap_type": "indirect, but nearly direct", "valence_top_at": "zone-boundary point k = (0.5, 0.5, 0)", "conduction_bottom_at": "zone-boundary point k = (0, 1, 0.5)", "least_direct_gap_eV": 3.29, "least_direct_gap_at": "zone-boundary point k = (0.5, 0.5, 0)", "band_gap_with_spin_orbit_eV": 3.0, "gap_type_with_spin_orbit": "direct, or nearly so", "least_direct_gap_with_spin_orbit_eV": 3.0}, "ground_state": {"method": "r²SCAN+rVV10", "program": "dft", "energy_above_hull_meV_per_atom": 33, "band_gap_eV": 2.67, "band_gap_with_spin_orbit_eV": 2.49, "magnetic_order": "none"}, "run_times": {"this_property": ["HSE06 single point with band energies, 2 runs (8 atoms): 6 s (18 k-points, bands at 2 k-points) and 13 s (36 k-points, bands at 8 k-points) on 16 vCPUs.", "HSE06+SOC single point with band energies (8 atoms, 18 k-points, bands at 2 k-points): 71 s on 16 vCPUs (Intel Xeon).", "Together these used 24 vCPU-minutes."]}}